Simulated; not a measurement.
{"formula": "Ti4Pd5", "space_group": "P6_3/mcm", "property": "Bader charges", "method": {"name": "r²SCAN, with Bader's analysis of the density", "program": "our DFT code", "known_error": "In our tests on over 100 crystals, our DFT code's and VASP's mean charges of an element differed by 0.01 e in the median, and by about 0.3 e at most, in perchlorates, where our DFT code's match a calculation with all the electrons."}, "notes": ["Sites are numbered by element in the order of the structure's list, and are given only where an element's atoms differ by 0.05 e or more.", "A Bader charge is not an oxidation state: in a salt it's usually smaller, and in an alloy it also counts how the atoms share the space.", "Our own script averages the atoms' charges, and gives any maximum of the density on a bond between two like atoms of a non-metal or metalloid to those atoms.", "Electrons between the atoms, as in an electride, count as an atom's unless the density has a maximum there.", "The remaining notes are on the crystal's structure and ground state.", "r²SCAN can give a metal moments that are too large, or that the real one lacks, and can choose the wrong order."], "values": {"mean_charges_e": {"Ti": 1.36, "Pd": -1.08}, "charges_of_unlike_sites_e": {"Ti1": 1.09, "Ti2": 1.44, "Pd1": -0.69, "Pd2": -1.35}, "mean_basin_volumes_Å3": {"Ti": 10.5, "Pd": 19.6}}, "structure": {"cell": {"a": 7.716, "c": 5.425}, "sites": [["Ti", "2b", 0, 0, 0], ["Ti", "6g", 0.344, 0, 0.25], ["Pd", "4d", "1/3", "2/3", 0], ["Pd", "6g", 0.6766, 0, 0.25]], "relaxed_in": "r²SCAN", "starting_structure": "a calculated one from the Alexandria database"}, "ground_state": {"method": "r²SCAN", "program": "our DFT code", "energy_above_hull_meV_per_atom": 68, "magnetic_order": "antiferromagnetic"}, "run_times": {"this_property": ["Our DFT code, r²SCAN single point with Bader charges (36 atoms, 216 k-points, spin-polarised): 7.6 min on 16 vCPUs (Intel Xeon)."]}}